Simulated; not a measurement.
{"formula": "Y3RhPd2In2Sn", "space_group": "Amm2", "property": "Mössbauer parameters", "of": {"nucleus": "119Sn"}, "method": {"name": "r²SCAN", "program": "dft", "known_error": "In our tests its isomer shifts missed 27 measured ones by 0.12 mm/s on average, and its splittings were typically a quarter off, and too large for tin(II)."}, "notes": ["The parameters are for atoms at rest. Velocities are for the γ ray of 23.87 keV. The splitting has the sign of eQVzz, for the excited level's tabulated quadrupole moment Q of −132 mb (Stone, IAEA, INDC(NDS)-0833, 2021).", "The isomer shift is against CaSnO₃ or SnO₂, from the density at the nucleus by a straight line that is fitted to the measured shifts of 27 sites. How well it ranks similar crystals hasn't been tested.", "Spin–orbit coupling is left out, which can move the gradients at and beside In and Sn. In our tests it moved some heavy elements' by next to nothing, and Bi's in Bi₂Se₃ by over half."], "structure": {"cell": {"a": 3.797, "b": 13.293, "c": 7.672}, "sites": [["Y", "2a", 0, 0, 0], ["Y", "4d", 0, 0.2014, 0.3955], ["Rh", "2a", 0, 0, 0.5891], ["Pd", "4e", 0.5, 0.1661, 0.0991], ["In", "4e", 0.5, 0.1294, 0.7279], ["Sn", "2b", 0.5, 0, 0.3391]], "relaxed_in": "r²SCAN", "starting_structure": "a calculated one from the Open Quantum Materials Database"}, "values": {"sites": {"Sn": {"isomer_shift_mm_per_s": 1.69, "quadrupole_splitting_mm_per_s": 0.43, "Vzz_1e21_V_per_m2": -5.05, "asymmetry": 0.37, "Vzz_axis": "along b"}}}, "ground_state": {"method": "r²SCAN", "program": "dft", "energy_above_hull_meV_per_atom": 6, "magnetic_order": "none"}, "notes_on_the_results": {"notes": ["By Löwdin's projections, Sn's valence shell holds 1.32 s and 2.95 p electrons, of which the p orbital along the axis of Vzz holds 1.07 electrons, and the two across it 0.94 each on average. These counts move charge from anions to cations, so they compare only between sites with like neighbours, and to about 0.03 electron. In our tests an imbalance of under 0.2 electron followed the gradient poorly. In a few test crystals an s electron was worth about +3.6 mm/s of shift, and a p electron −0.4."]}, "run_times": {"this_property": ["r²SCAN single point with electric field gradients, 2 runs (9 atoms): 26 s (1,040 k-points) and 41 s (2,048 k-points) on 16 vCPUs (AMD EPYC).", "r²SCAN single point (9 atoms, 480 k-points): 61 s on 4 vCPUs (AMD EPYC).", "Together these used 22 vCPU-minutes."]}}